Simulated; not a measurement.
{"formula": "HfZrNi2Ge4", "space_group": "P4mm", "property": "magnetic moments under pressure", "method": {"name": "r²SCAN, from cells of slightly less and more volume with the shape and atoms relaxed, at 0 K", "program": "dft", "known_error": "In our tests of r²SCAN on three strongly magnetic metals, the net moment's fall with pressure was within 12% of the measured one in two of them, but three times too small in YFe₂, and in 29 crystals whose d ln m/d ln V was 1 or more, another meta-GGA found no magnetic order in half, and typically differed by a factor of two in the rest."}, "notes": ["The values leave out spin–orbit coupling."], "caution": "Some of these results are doubtful; see the notes after them.", "values": {"log_moment_slope_with_log_volume": 2.27, "hydrostatic_bulk_modulus_GPa": 134}, "structure": {"cell": {"a": 3.772, "c": 8.978}, "sites": [["Hf", "1a", 0, 0, 0], ["Zr", "1b", 0.5, 0.5, 0.4843], ["Ni", "2c", 0.5, 0, 0.7463], ["Ge", "1a", 0, 0, 0.5839], ["Ge", "1b", 0.5, 0.5, 0.9075], ["Ge", "2c", 0.5, 0, 0.2409]], "relaxed_in": "r²SCAN", "starting_structure": "a calculated one from the Open Quantum Materials Database"}, "ground_state": {"method": "r²SCAN", "program": "dft", "energy_above_hull_meV_per_atom": 69, "magnetic_order": "ferromagnetic", "kind_of_order_is_decided_in_this_method": false}, "notes_on_the_results": {"notes": ["With 2% less and more volume (steps of 0.02 in ln V), and the shape and atoms relaxed, in the same magnetic order, the pressure changes by +2.80 and −2.57 GPa, which is a bulk modulus of 134 GPa. Each 1% of volume changes a by 0.29% and c by 0.42%.", "The integral of the spin density's size, which is 0.16 μB per atom, changes by −4.87% when squeezed and by +4.21% when stretched, so d ln m/d ln V is 2.27. The net moment changes by −0.059 and +0.051 μB per formula unit.", "Its elastic constants didn't settle whether the structure is mechanically stable, and these results are for it with its symmetry kept.", "The remaining notes are on the crystal's structure and ground state.", "The magnetic order is undecided, since the lowest states are too close to rank with confidence. DFT often gives a metal weak moments that the real one lacks, so this one's may not be real."]}, "run_times": {"this_property": ["r²SCAN relaxation in a fixed cell, 7 runs (8 atoms, 648 k-points, spin-polarised): from 15 s (2 steps) to 40 s (4 steps) on 16 vCPUs (AMD EPYC), summing to 3.0 min."]}}